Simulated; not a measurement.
{"property": "capture of carriers at a defect's level", "host": "monoclinic HfO₂", "formula": "HfO2", "space_group": "P2_1/c", "defect": "Ba on a site of Hf next to Ca on a site of Hf", "symbol": "Ba_Hf–Ca_Hf", "level": "(-1/-2)", "method": "Every value is calculated by DFT, and not measured, in our plane-wave PAW DFT code. Each is under its method's name: the screened hybrid HSE06; DD-r²SCAN, which is r²SCAN with a share of 1/ε∞ = 0.22 of unscreened exact exchange; the middle-range hybrid HISS; or plain r²SCAN, whose gap is too narrow. The cell has 144 sites, on r²SCAN's lattice, with one mean-value k-point and smooth cutoffs centred on 510 eV (HSE06 and HISS) and 540 eV (DD-r²SCAN and r²SCAN). Each charge's start came from a search of many sites, shapes and spins in r²SCAN and HSE06, on an earlier build. HSE06 relaxed those starts. To find two states that a downhill path joins, one charge's structure is then given the other charge and relaxed. Each method relaxed both states at those spins, and followed each along the line through the minima, with closed shells kept unpolarised. Lower electronic states were searched for at both minima's structures, and not at the other points. The points take a looser SCF tolerance than the default, which moved a test's energy by under 0.2 meV. Where the carrier leaves its orbital on the defect, the difference of the two curves is extended as a straight line. Levels have Kumagai and Oba's correction (Phys. Rev. B 89, 195205), and count from that method's own band edges. The ions beyond the cell are added, as a second vibration that a point charge displaces, to the relaxation energies, Huang–Rhys factors, light, barriers and cross-sections. Cross-sections follow Alkauskas, Yan and Van de Walle (Phys. Rev. B 90, 075202), on each method's anharmonic curves. All take HSE06's electron–phonon coupling with the bands within 26 meV of the edge, uncorrected for the cell's charge, and a point charge's Sommerfeld factor at HSE06's harmonic mean mass. That analysis is by our own code. There is no spin–orbit coupling, dispersion term, vibrational entropy or narrowing of the gap by vibrations.", "lab_check": {"result": "This kind missed most of the marks that were set before it was compared with measurements. Only its levels passed. The figures are HSE06's, mostly for Si, Ge and GaN, and no gate oxide or silicon nitride was checked.", "levels": "Passed in HSE06 and DD-r²SCAN, and missed in the other two. 55 of 57 were found, and missed by 0.13 eV on average (10% of the gap), and by up to 0.67. DD-r²SCAN's missed by 0.13, HISS's by 0.18 and r²SCAN's by 0.28. Differences within a host missed by 0.14 eV, which is 90% of their mean size, though those over 0.2 eV had the right sign in 93% of pairs. The only three in oxides (Ga₂O₃ and ZnO) were all about 0.4 eV too shallow (34 to 71% of their depth). HSE06's gaps of GaN and AlN are 8% too narrow, and the other hybrids' 5 to 16% too wide. Oxides' gaps may be further off.", "relaxation_energies": "Missed. 20 were too large by 0.17 eV on average (53% of the measured mean), as an offset and not a factor, and the other hybrids' were larger still. In GaN about 0.07 eV of that comes from how the measured ones are defined. Changes within a host were good to 28%, and those over 0.1 eV had the right sign in 96% of pairs. Ten phonon energies were 37% too low, largely as they leave out the ions beyond the cell.", "light": "Missed. All 16 energies were too low, by 0.45 eV on average (17%; DD-r²SCAN's missed by 12% and HISS's by 11%) and by up to 1.3 in ZnO, though changes over 0.2 eV within a host all had the right sign. Ten widths in GaN were within 11% on average, but their order was unreliable.", "cross_sections": "Missed badly. 30 of 44 got a value. The 16 that release under three times their relaxation energy were off by a median factor of 10, and by up to 10⁵. The other 14 were off by a median factor of about 6,000, and by up to 10¹⁰ or more, nearly all too low, as were all 7 at attractive centres.", "barriers": "Missed. The cross-sections' own had a value for only 11, which missed by 0.02 eV on average, or as much as their size. Of the 16 classical barriers on the curves, 8 were under 0.1 eV, and the rest were 0.12 to 2.3 eV. So a high barrier or a small cross-section here doesn't show that the real capture is slow."}, "known_error": "A random sample, of 69 levels of 25 defects, was repeated in HSE06 in a cell about twice as large, at one k-point. In gaps over 2 eV the levels moved by 0.3% of the gap on average, the relaxation energies by 1.5% of their mean and the barriers by 5% of theirs. In narrower gaps those were 1.3%, 7% and 27%, the last mostly in a few cases. Cross-sections typically moved under twofold, but at worst by over 10⁵ (in Ge). By the later, fuller set of those repeats, about one in nine distances between the minima, and one in seven Huang–Rhys factors, moved by 10% or more. Searching 26 crossings in all coordinates changed their barriers by about 20% of their mean, and lowered 5 by over 0.1 eV. In a small cell, VASP's HSE06 repeated 172 sums of the two relaxation energies to 0.3% of their mean in the wider gaps, and to 0.5% in the narrower. In one more it ended in another electronic state, and was 55% higher. A barrier that rests on an extended curve is rough. Searching 61 defects again, with three times the random moves, found a lower state at 7 of their 183 stable charges (4%).", "definitions": "Q is the mass-weighted distance along the straight line from the higher charge's minimum (x = 0) to the lower's (x = 1). A charge's relaxation energy is its energy at the other's structure above its own minimum. Its phonon energy is from the cell's curvature along Q about that minimum, and its Huang–Rhys factor counts the phonons in its relaxation. A barrier on the curves is the least classical energy at which the two states meet, with the carrier at its band's edge. Tunnelling or a crossing off the line can make a real activation energy far lower, and a repulsive centre's field adds to it. Marcus's is (released − λ)²/4λ, for the mean relaxation energy λ, where the two are within twofold. A capture is inverted if it releases more than the final charge's relaxation energy. Light's energies are vertical ones, between the level and that band's edge. They're given where they lie in the gap and both charges keep the carrier on the defect, and don't show that it glows. A width is at half height, for a Gaussian. It takes one vibration along the line for all those in the cell, and so is narrower than they would give wherever soft and stiff ones both take part. A cross-section is for direct capture by many phonons alone, into one final structure, and is the coefficient over √(3kT/m), with the density-of-states mass. It leaves out capture through excited or hydrogen-like states, other vibrations, Auger capture and light, so a real one can be far larger. The carrier is taken to be in its band, though many oxides trap holes by themselves. A host's atom between the sites, with an empty site beside it, has sometimes just swung aside by about 1 Å, with its bonds whole. A small v is a vacancy.", "notes_with_values_in_HSE06_unless_they_name_another_method": ["In this host HSE06 traps a hole with no defect, about 0.11 eV from its band's edge. So a defect binds one only by as much as its level is deeper than that.", "Some of these results are doubtful; see the notes after them."], "band_gap_eV": {"HSE06": 5.72, "DD-r²SCAN": 6.58, "HISS": 6.58, "r²SCAN": 4.59}, "level_above_valence_band_eV": {"HSE06": 1.0, "DD-r²SCAN": 1.45, "HISS": 1.49, "r²SCAN": 0.38}, "distance_between_the_minima_u½Å": {"HSE06": 3.03, "DD-r²SCAN": 3.05, "HISS": 3.02, "r²SCAN": 2.74}, "longest_move_of_an_atom_Å": {"HSE06": 0.33, "DD-r²SCAN": 0.32, "HISS": 0.31, "r²SCAN": 0.27}, "part_of_each_relaxation_energy_from_ions_beyond_the_cell_eV": 0.28, "states": [{"charge": -1, "net_spin_μB": 1, "structure_in_HSE06": "One O lies between the sites, with 1 O at 1.44 Å, 1 Hf at 2.13 Å, 1 Ca at 2.25 Å and 1 Ba at 2.46 Å. One Ca lies on a 7-fold site of Hf, with 7 O at 2.20 to 2.42 Å. One Ba lies 0.38 Å from a 7-fold site of Hf, with 7 O at 2.41 to 2.64 Å.", "relaxation_is_a_rough_one_from_an_extended_curve_in": "HSE06, DD-r²SCAN and r²SCAN", "relaxation_energy_eV": {"HSE06": 1.01, "DD-r²SCAN": 1.2, "HISS": 1.3, "r²SCAN": 0.58}, "phonon_energy_meV": {"HSE06": 29, "DD-r²SCAN": 30, "HISS": 32, "r²SCAN": 20}, "Huang_Rhys_factor": {"HSE06": 29.0, "DD-r²SCAN": 34.0, "HISS": 36.0, "r²SCAN": 18.0}}, {"charge": -2, "net_spin_μB": 0, "structure_in_HSE06": "One Ca lies on a 7-fold site of Hf, with 7 O at 2.20 to 2.40 Å. One Ba lies 0.44 Å from a 7-fold site of Hf, with 8 O at 2.37 to 3.35 Å.", "relaxation_energy_eV": {"HSE06": 1.41, "DD-r²SCAN": 1.43, "HISS": 1.48, "r²SCAN": 1.05}, "phonon_energy_meV": {"HSE06": 32, "DD-r²SCAN": 32, "HISS": 34, "r²SCAN": 29}, "Huang_Rhys_factor": {"HSE06": 39.0, "DD-r²SCAN": 39.0, "HISS": 39.0, "r²SCAN": 30.0}}], "electron_capture": {"reaction": "Ba_Hf–Ca_Hf(-1) + e⁻ → Ba_Hf–Ca_Hf(-2)", "centre": "repulsive", "energy_released_eV": {"HSE06": 4.72, "DD-r²SCAN": 5.13, "HISS": 5.09, "r²SCAN": 4.21}, "Marcus's_barrier_eV": {"HSE06": "over 2.5", "DD-r²SCAN": "over 2.5", "HISS": 2.46, "r²SCAN": "over 2.5"}, "emitted_light_eV": {"HSE06": 3.31, "DD-r²SCAN": 3.7, "HISS": 3.61, "r²SCAN": 3.16}, "its_width_at_0_K_eV": {"HSE06": 0.6, "DD-r²SCAN": 0.59, "HISS": 0.59, "r²SCAN": 0.56}, "absorbed_light_that_frees_the_carrier_eV": {"HISS": 6.39}, "doubts_on_the_cross_section": "In HSE06 the capture releases over three times its relaxation energy, where one vibration gives far too little, and other routes usually take over.", "direct_multiphonon_cross_section_at_300_K_cm²": {"HSE06": "under 1e-24", "DD-r²SCAN": "under 1e-24", "HISS": "under 1e-24", "r²SCAN": "under 1e-24"}, "in_HSE06": {"coupling_eV_per_u½Å": 0.01, "coupling_taken_at": "Ba_Hf–Ca_Hf(-1)", "Sommerfeld_factor_at_300_K": 0.009}}, "hole_capture": {"reaction": "Ba_Hf–Ca_Hf(-2) + h⁺ → Ba_Hf–Ca_Hf(-1)", "centre": "attractive", "energy_released_eV": {"HSE06": 1.0, "DD-r²SCAN": 1.45, "HISS": 1.49, "r²SCAN": 0.38}, "barrier_rests_on_an_extended_curve_in": "HSE06, DD-r²SCAN, HISS and r²SCAN", "barrier_on_the_curves_eV": {"HSE06": 0.0, "DD-r²SCAN": 0.02, "HISS": 0.01, "r²SCAN": 0.02}, "Marcus's_barrier_eV": {"HSE06": 0.01, "DD-r²SCAN": 0.0, "HISS": 0.0, "r²SCAN": 0.06}, "emitted_light_eV": {"HISS": 0.19}, "absorbed_light_that_frees_the_carrier_eV": {"HSE06": 2.41, "DD-r²SCAN": 2.88, "HISS": 2.97, "r²SCAN": 1.43}, "doubts_on_the_cross_section": "A value over 1.4e-14 cm² passes what s-wave scattering allows at 300 K, so it only shows that the capture is very fast.", "direct_multiphonon_cross_section_at_300_K_cm²": {"HSE06": 3.1e-12, "DD-r²SCAN": 1.9e-12, "HISS": 2.3e-12, "r²SCAN": 1.5e-12}, "its_range_among_the_hybrids_in_decades": 0.2, "in_HSE06": {"coupling_eV_per_u½Å": 0.051, "coupling_taken_at": "Ba_Hf–Ca_Hf(-1)", "Sommerfeld_factor_at_300_K": 30.0, "coefficient_at_300_K_cm³_per_s": 2e-05, "cross_section_cm²": {"150 K": 6.9e-12, "450 K": 1.8e-12}, "its_activation_energy_near_300_K_eV": -0.03}}, "agreement_between_methods": {"the_level_lies": {"in the gap's lower half": "HSE06, DD-r²SCAN, HISS and r²SCAN"}, "the_lower_barrier_on_the_curves_is": {"the hole's": "HSE06, DD-r²SCAN, HISS and r²SCAN"}, "the_electron's_capture_is": {"inverted": "HSE06, DD-r²SCAN, HISS and r²SCAN"}, "the_hole's_capture_is": {"not inverted": "HSE06 and r²SCAN", "inverted": "DD-r²SCAN and HISS"}, "range_of_λ_among_the_hybrids_as_percent_of_its_mean": 14}, "atoms_in_HSE06": {"orbital_that_takes_the_carrier": "By Löwdin's projections at x = 0.5 and one k-point, which can make like atoms differ, it has 55% on O7 (mostly p) and 15% on O13 (mostly p), and 6% on the half of the atoms that is furthest from the defect.", "bonds_and_near_distances_that_change_most_Å_from_-1_to_-2": ["O7–O13 2.32 → 2.67", "Hf4–O7 2.240 → 2.035", "O7–Hf5 2.079 → 1.944", "O15–Hf5 2.150 → 2.248", "Hf3–O1 2.933 → 2.851", "O16–Hf5 2.096 → 2.172", "Hf4–O11 2.048 → 2.121"], "columns": "atom | place at x = 0, in Å from the defect's middle | move to x = 1, in Å | moments at x = 0 and 1, in μB | Bader charges likewise", "nearest_atoms": ["Ca1 | -1.20 -1.50 0.01 | -0.01 0.01 0.01 | 0.00 0.00 | 1.58 1.57", "Ba1 | 1.46 1.05 -0.42 | -0.02 -0.06 -0.02 | 0.05 0.00 | 1.57 1.56", "O1 | -0.29 0.24 1.11 | 0.03 -0.04 0.07 | 0.00 0.00 | -0.74 -0.74", "O2 | -0.43 -0.79 2.10 | -0.04 -0.05 0.04 | 0.00 0.00 | -0.75 -0.75", "Hf1 | -1.61 0.91 2.64 | 0.00 0.00 0.01 | 0.00 0.00 | 2.76 2.75", "O3 | -1.89 -2.91 -1.52 | 0.00 0.01 0.00 | 0.00 0.00 | -1.40 -1.41", "O4 | 0.85 -2.28 0.27 | -0.01 0.01 -0.01 | 0.00 0.00 | -1.38 -1.38", "O5 | -2.34 -2.97 1.25 | 0.00 -0.01 -0.01 | 0.00 0.00 | -1.40 -1.40", "O6 | -2.15 -0.19 -1.67 | 0.00 0.00 0.00 | 0.00 0.00 | -1.43 -1.43", "O7 | 0.69 3.28 0.10 | -0.12 -0.21 0.22 | 0.66 0.00 | -0.92 -1.34", "Hf2 | -0.81 0.93 -2.84 | -0.01 0.01 0.00 | 0.00 0.00 | 2.69 2.69", "O8 | 2.61 -0.37 1.17 | 0.01 -0.01 0.01 | 0.00 0.00 | -1.38 -1.39", "O9 | -2.87 -0.12 1.11 | 0.01 0.00 -0.01 | 0.00 0.00 | -1.40 -1.40", "O10 | 0.91 1.94 -2.65 | -0.01 0.01 -0.01 | 0.00 0.00 | -1.35 -1.36", "Hf3 | 1.49 -1.82 2.19 | -0.01 0.01 0.00 | 0.00 0.00 | 2.75 2.75", "Hf4 | 1.34 3.50 2.23 | -0.04 -0.05 -0.05 | 0.00 0.00 | 2.75 2.75", "Hf5 | -1.28 3.93 0.01 | 0.13 -0.01 0.03 | 0.00 0.00 | 2.74 2.73", "O11 | 1.97 4.88 3.62 | 0.00 0.00 -0.01 | 0.00 0.00 | -1.40 -1.41", "O12 | 4.87 -0.61 1.90 | 0.01 0.01 0.00 | 0.00 0.00 | -1.35 -1.36", "O13 | 0.04 5.38 -0.65 | -0.04 0.10 -0.03 | 0.20 0.00 | -1.25 -1.36", "O14 | 1.52 2.89 -5.05 | 0.00 0.01 -0.01 | 0.00 0.00 | -1.36 -1.36", "O15 | -2.28 4.91 -1.62 | 0.00 0.00 -0.01 | 0.00 0.00 | -1.41 -1.42", "O16 | -2.76 5.04 0.99 | 0.01 0.00 0.01 | 0.00 0.00 | -1.41 -1.41"]}, "curves_in_HSE06": {"columns": "x | Q in u½Å | the cell's energy in eV above its own minimum, of Ba_Hf–Ca_Hf(-1) | of Ba_Hf–Ca_Hf(-2). Brackets mark a point that the curve leaves out, as one charge's electrons are changing their state there or before it, and a dash one that wasn't obtained.", "points": ["-1.61 | -4.88 | 2.604 | (7.488)", "-1.19 | -3.61 | 1.404 | 5.376", "-0.79 | -2.39 | 0.605 | 3.605", "-0.40 | -1.21 | 0.152 | 2.210", "0.00 | 0.00 | 0.000 | 1.128", "0.25 | 0.76 | 0.057 | 0.632", "0.50 | 1.51 | 0.214 | 0.280", "0.75 | 2.27 | 0.435 | 0.070", "1.00 | 3.03 | (0.609) | 0.000", "1.35 | 4.10 | (0.791) | 0.136", "1.75 | 5.29 | – | 0.593", "2.15 | 6.52 | – | 1.391", "2.59 | 7.84 | – | 2.591"]}, "host_crystal": {"primitive_cell_Å": ["5.1136 0.0000 -0.0068", "0.0000 5.1816 0.0000", "-0.8647 0.0000 5.2237"], "supercell_matrix": [[-1, 2, -1], [1, 2, 1], [2, -1, -1]], "nearest_image_Å": 12.4, "means_over_directions_in_r²SCAN": {"optical_permittivity": 4.55, "static_permittivity": 17.6, "mean_longitudinal_optical_phonon_meV": 83}, "masses_of_one_band_and_valley_in_HSE06": {"electron": {"density_of_states": 1.6, "harmonic_mean": 1.3}, "hole": {"density_of_states": 3.1, "harmonic_mean": 2.7}}}, "notes_on_the_results": {"notes_with_values_in_HSE06_unless_they_name_another_method": ["This Ba_Hf–Ca_Hf(-1) lies 0.24 eV above the lowest that was found at that charge, and so is metastable. The level between the two charges' lowest states is at 1.24 eV from the valence band's edge.", "Ba_Hf–Ca_Hf(-1) is never the lowest charge (a negative U), by at least 0.34 eV: 0 and -2 are equal at 1.58 eV from the valence band's edge."]}, "run_times": ["HSE06 relaxation and search for lower electronic states in our DFT code, 4 runs (144 atoms): 32 to 48 s each on one H100.", "HSE06 in our DFT code: both charges' relaxations, the points of both curves, and the searches for lower electronic states (144 atoms): 236 s on one H100.", "HSE06 relaxation of the perfect supercell, and band edges in the primitive cell, in our DFT code (144 atoms): 19 s on one H200.", "HSE06 electron–phonon couplings with the band edges in our DFT code (144 atoms): 183 s on one H100.", "DD-r²SCAN in our DFT code: both charges' relaxations, the points of both curves, and the searches for lower electronic states (144 atoms): 356 s on one H100.", "DD-r²SCAN relaxation of the perfect supercell, and band edges in the primitive cell, in our DFT code (144 atoms): 17 s on one H200.", "HISS in our DFT code: both charges' relaxations, the points of both curves, and the searches for lower electronic states (144 atoms): 359 s on one H100.", "HISS relaxation of the perfect supercell, and band edges in the primitive cell, in our DFT code (144 atoms): 49 s on one H200.", "r²SCAN in our DFT code: both charges' relaxations, the points of both curves, and the searches for lower electronic states (144 atoms): 1,416 s on 32 vCPUs (AMD EPYC 9755).", "r²SCAN relaxation of the perfect supercell, and band edges in the primitive cell, in our DFT code (144 atoms): 20 s on 32 vCPUs (AMD EPYC)."]}